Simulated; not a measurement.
{"formula": "Gd2CoAl4Ge2", "space_group": "I4/mmm", "property": "electric field gradients and quadrupole couplings", "method": {"name": "r²SCAN", "program": "dft", "known_error": "In our tests on 74 crystals, none a known magnet or with a U, 83 quadrupole couplings lay typically 10% from the measured ones, but small ones can be far off, and in four salts with nearly degenerate d orbitals Fe's Mössbauer splittings were mostly 1.6 to 3 times too large."}, "notes": ["The gradients are for atoms at rest. Vzz is the tensor's principal value of largest size. A coupling is the size of eQVzz/h, for the isotope's tabulated quadrupole moment Q (Stone, IAEA, INDC(NDS)-0833, 2021).", "Spin–orbit coupling is left out, which can move the gradients at and beside Gd. In our tests it moved some heavy elements' by next to nothing, and Bi's in Bi₂Se₃ by over half.", "The gradient at Gd is less sure than the known error says: in our tests on three metals, Gd's was 0.4 to 1.6 times the measured one.", "The gradients are those of the magnetic state, whose order, uneven filling of the orbitals or slight distortion can give a site a gradient or an asymmetry that the structure's symmetry forbids. Where it makes a site's atoms differ, the largest is given. An NQR line leaves out the hyperfine field of that order, which would split it.", "The remaining notes are on the crystal's structure and ground state.", "r²SCAN can choose the wrong magnetic order in a metal."], "caution": "Some of these results are doubtful; see the notes after them.", "structure": {"cell": {"a": 4.133, "c": 19.53}, "sites": [["Gd", "4e", 0, 0, 0.1837], ["Co", "2a", 0, 0, 0], ["Al", "8g", 0, 0.5, 0.065], ["Ge", "4e", 0, 0, 0.3387]], "relaxed_in": "r²SCAN", "starting_structure": "a calculated one from the Materials Project"}, "values": {"sites": {"Gd": {"Vzz_1e21_V_per_m2": 4.02, "asymmetry": 0.06, "isotope": "155Gd", "quadrupole_coupling_size_MHz": 123, "highest_NQR_line_MHz": 61.7}, "Co": {"Vzz_1e21_V_per_m2": 1.9, "asymmetry": 0.01, "isotope": "59Co", "quadrupole_coupling_size_MHz": 19.3, "highest_NQR_line_MHz": 4.14}, "Al": {"Vzz_1e21_V_per_m2": 3.94, "asymmetry": 0.83, "Vzz_axis": "at right angles to c", "isotope": "27Al", "quadrupole_coupling_size_MHz": 14.0, "highest_NQR_line_MHz": 3.8}, "Ge": {"Vzz_1e21_V_per_m2": 2.03, "asymmetry": 0.06, "isotope": "73Ge", "quadrupole_coupling_size_MHz": 9.6, "highest_NQR_line_MHz": 1.6}}}, "ground_state": {"method": "r²SCAN", "program": "dft", "energy_above_hull_meV_per_atom": 0, "magnetic_order": "antiferromagnetic"}, "notes_on_the_results": {"notes": ["By Löwdin's projections, Al's p orbital along the axis of Vzz holds 0.56 electrons, and the two across it 0.78 each on average. These counts move charge from anions to cations, so they compare only between sites with like neighbours, and to about 0.03 electron. In our tests such counts followed large changes of a gradient, but not always those of about 10%.", "At Gd, Co and Ge, a coarser mesh of k-points may change the gradient by up to a quarter, or by 0.04 × 10²¹ V/m² where it is small.", "Where the asymmetry is near 1, Vzz's sign and axis say little."]}, "run_times": {"this_property": ["r²SCAN single point with electric field gradients, 2 runs (18 atoms, spin-polarised): 43 s (280 k-points) and 98 s (576 k-points) on 16 vCPUs (AMD EPYC).", "r²SCAN single point (18 atoms, 288 k-points, spin-polarised): 65 s on 16 vCPUs (AMD EPYC).", "Together these used 55 vCPU-minutes."]}}